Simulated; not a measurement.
{"material": "amorphous Ta₅₈Mg₂₄Al₁₀Si₈ oxide", "family": "amorphous high-κ oxides", "design": {"base": "Ta", "second": "Al", "second_percent": 10, "third": "Si", "third_percent": 8, "fourth": "Mg", "fourth_percent": 24, "nitrogen": 0}, "nominal_atomic_percent": {"Al": 3.33, "Mg": 8.0, "O": 66.67, "Si": 2.67, "Ta": 19.33}, "method": "One cell of this glass, which learned potentials quenched from the melt and DFT then relaxed. One cell's values scatter about the glass's. Springs kept the hot anions from pairing. So fast a quench leaves more disorder than a real glass has, and the composition may really crystallise or unmix. VASP then calculated the cells in r²SCAN+rVV10 at one k-point, without spin. A cell counts as relaxed if no force is over 0.15 eV/Å. A learned potential proposes how the ions follow a strain or a field, and directions in which it slides are pinned. That can leave one cell's modulus a fifth too high. The moduli are Voigt's averages, an upper bound. Neighbours are counted within 1.32 times the cation's usual distance to its three nearest anions, and their means are over the cations. The mean bond length averages each kind of bond's median. The formation energy is from the elements' crystals and molecules, whose runs had their own cutoff and k-meshes, with no correction. The electrons' responses are plain r²SCAN's. The spectrum is of independent electrons on a finer mesh, with the empty bands raised by HSE06's shift. Tauc's line is fitted where α is 30,000 to 200,000 per cm, and no gap is given where it ends well below the cells' lowest transitions. The index is at 633 nm, from ε∞ in a finite field, with that spectrum's dispersion.", "check_against_measurements": {"summary": "Against measurements on dense films and bulk glasses of oxides and oxynitrides, this method's mean error, and its root-mean-square error in a change, were: density 1% low and 5% (45 cases); Young's modulus 18% low and 21% (29 cases); index 1% high and 3% (34 cases); dielectric constant κ 3% low and 37% (76 cases); Tauc gap 13% low and 23% (31 cases, and 1 with no value). Over amorphous materials of all sorts, they were 1% high and 2% for 50 bond lengths, and 1% high and 13% for 53 coordination numbers. No formation energy or thermal conductivity was compared.", "properties": {"density": {"bar": "met", "least_change_taken_as_resolved": "12%"}, "Young's modulus": {"bar": "missed, with an error in a change of 21% (23% among films), against a bar of 11% and 64% for predicting no change", "least_change_taken_as_resolved": "26%"}, "refractive index": {"bar": "missed, with an error in a change of 4.1% among films, against a bar of 3.5% and 19% for predicting no change", "least_change_taken_as_resolved": "7%"}, "dielectric constant κ": {"bar": "missed, with an error in a change of 37% (45% among films), against a bar of 15% and 90% for predicting no change", "least_change_taken_as_resolved": "57%"}, "Tauc gap": {"bar": "missed, with an error in a change of 23%, against a bar of 9% and 39% for predicting no change", "least_change_taken_as_resolved": "26%"}, "mean bond length": {"bar": "missed, with an error in a change of 2.7% among films, against a bar of 2% and 22% for predicting no change", "least_change_taken_as_resolved": "4%"}, "mean coordination number": {"bar": "missed, with an error in a change of 13% (15% among films), against a bar of 10% and 69% for predicting no change", "least_change_taken_as_resolved": "17%"}}}, "atoms_in_the_cell": {"Al": 3, "Mg": 8, "O": 66, "Si": 3, "Ta": 19}, "density_g_per_cm3": 6.277, "youngs_modulus_gpa": 101.566, "mean_coordination": 5.182, "mean_bond_length_angstrom": 1.946, "formation_energy_ev_per_atom": -3.046, "static_dielectric_constant": 13.704, "refractive_index": 1.952, "tauc_gap_ev": 4.851, "bulk_modulus_gpa": 73.371, "shear_modulus_gpa": 40.009, "electronic_dielectric_constant": 3.68, "hse06_gap_between_levels_at_gamma_ev": 4.633, "failures": [], "structure_from_the_learned_potential": {"cubic_cell_side_angstrom": 10.871, "positions_angstrom": {"Al": [[7.928, 7.366, 10.14], [3.781, 6.548, 8.14], [10.254, 2.203, 1.133]], "Mg": [[8.365, 5.736, 5.919], [3.426, 7.408, 5.604], [9.078, 4.518, 8.568], [7.25, 2.287, 10.741], [4.636, 7.046, 10.741], [8.787, 9.06, 7.532], [8.726, 0.07, 1.68], [2.56, 2.329, 5.393]], "O": [[7.829, 7.503, 6.695], [0.189, 10.164, 4.19], [5.072, 4.711, 2.534], [2.681, 2.283, 9.429], [1.123, 3.795, 5.302], [4.378, 9.337, 6.052], [0.935, 6.381, 4.846], [6.798, 2.566, 4.292], [3.771, 6.828, 3.797], [7.701, 4.047, 9.947], [3.675, 1.224, 7.017], [4.954, 6.986, 6.887], [7.844, 6.166, 2.728], [2.144, 4.746, 2.937], [2.125, 9.94, 8.101], [9.779, 9.299, 2.132], [9.057, 1.049, 4.643], [1.346, 4.065, 8.079], [10.77, 7.76, 0.605], [10.302, 9.135, 6.319], [2.713, 2.307, 3.359], [5.45, 2.958, 10.038], [4.283, 5.372, 9.306], [1.003, 5.64, 10.209], [7.027, 1.722, 6.561], [9.2, 2.737, 7.871], [7.453, 1.031, 9.102], [10.72, 0.469, 1.041], [5.157, 3.383, 7.641], [6.158, 9.363, 7.891], [9.436, 4.675, 4.601], [1.204, 8.244, 2.892], [6.504, 5.207, 4.958], [9.496, 7.642, 4.113], [1.73, 9.491, 10.671], [2.869, 3.888, 0.567], [9.105, 0.186, 7.308], [6.498, 6.426, 9.754], [6.155, 7.829, 4.352], [1.969, 8.713, 5.706], [9.377, 6.378, 9.745], [7.293, 10.333, 2.976], [10.096, 5.603, 7.125], [5.615, 7.345, 1.766], [7.978, 7.914, 0.971], [3.305, 7.855, 9.222], [2.187, 10.643, 2.146], [0.629, 7.901, 8.953], [10.78, 2.986, 2.598], [2.759, 0.249, 4.673], [4.67, 9.928, 2.164], [0.117, 3.023, 10.619], [7.197, 9.988, 5.68], [8.566, 1.958, 1.187], [3.032, 6.827, 1.071], [5.214, 0.545, 4.225], [2.472, 6.256, 7.006], [7.217, 4.718, 7.392], [4.326, 3.397, 5.213], [7.135, 10.596, 0.509], [4.867, 0.318, 9.42], [8.162, 8.937, 9.369], [10.718, 5.91, 2.347], [5.589, 8.861, 10.649], [1.014, 1.036, 6.25], [4.541, 1.888, 1.792]], "Si": [[1.985, 8.808, 9.225], [8.221, 1.522, 7.713], [0.012, 6.909, 10.093]], "Ta": [[0.75, 9.723, 1.406], [2.936, 10.406, 6.407], [10.34, 0.208, 5.725], [4.344, 1.96, 8.748], [6.525, 10.134, 9.532], [2.31, 6.635, 2.678], [6.047, 3.507, 5.757], [0.328, 8.353, 4.798], [0.944, 5.175, 6.604], [3.715, 0.564, 3.014], [1.611, 3.835, 9.989], [6.26, 9.207, 1.634], [0.079, 4.462, 3.661], [7.081, 0.641, 4.559], [3.651, 3.519, 2.212], [6.237, 8.35, 6.221], [6.165, 4.609, 9.028], [9.399, 7.373, 2.233], [6.077, 6.226, 3.286]]}}, "structure_relaxed_by_dft": {"cubic_cell_side_angstrom": 10.869, "positions_angstrom": {"Al": [[7.919, 7.371, 10.154], [3.781, 6.55, 8.127], [10.241, 2.192, 1.103]], "Mg": [[8.383, 5.744, 5.913], [3.45, 7.417, 5.594], [9.079, 4.517, 8.562], [7.232, 2.303, 10.746], [4.621, 7.052, 10.74], [8.852, 9.031, 7.575], [8.716, 0.067, 1.679], [2.574, 2.324, 5.387]], "O": [[7.859, 7.517, 6.698], [0.187, 10.178, 4.201], [5.079, 4.697, 2.532], [2.667, 2.27, 9.426], [1.137, 3.787, 5.292], [4.4, 9.339, 6.022], [0.933, 6.38, 4.839], [6.816, 2.599, 4.303], [3.77, 6.815, 3.788], [7.705, 4.051, 9.941], [3.697, 1.223, 7.013], [4.964, 6.988, 6.882], [7.86, 6.154, 2.727], [2.152, 4.734, 2.952], [2.129, 9.939, 8.085], [9.768, 9.292, 2.148], [9.058, 1.071, 4.641], [1.382, 4.078, 8.058], [10.76, 7.762, 0.609], [10.321, 9.14, 6.326], [2.723, 2.302, 3.363], [5.434, 2.975, 10.044], [4.274, 5.377, 9.305], [0.988, 5.638, 10.206], [7.012, 1.722, 6.566], [9.192, 2.734, 7.864], [7.429, 1.034, 9.11], [10.699, 0.46, 1.016], [5.163, 3.383, 7.65], [6.14, 9.33, 7.908], [9.458, 4.664, 4.612], [1.197, 8.256, 2.896], [6.514, 5.23, 4.967], [9.5, 7.634, 4.123], [1.729, 9.491, 10.662], [2.847, 3.878, 0.568], [9.087, 0.17, 7.317], [6.492, 6.432, 9.767], [6.167, 7.843, 4.316], [1.99, 8.711, 5.69], [9.362, 6.387, 9.746], [7.294, 10.34, 2.992], [10.099, 5.608, 7.133], [5.607, 7.308, 1.746], [7.974, 7.921, 0.983], [3.296, 7.851, 9.217], [2.164, 10.638, 2.145], [0.614, 7.908, 8.943], [10.785, 2.968, 2.567], [2.76, 0.259, 4.665], [4.665, 9.877, 2.221], [0.098, 3.018, 10.589], [7.173, 10.001, 5.684], [8.552, 1.951, 1.179], [3.025, 6.819, 1.068], [5.215, 0.591, 4.216], [2.477, 6.269, 6.99], [7.222, 4.727, 7.391], [4.323, 3.423, 5.215], [7.122, 10.572, 0.531], [4.854, 0.31, 9.442], [8.163, 8.942, 9.386], [10.757, 5.914, 2.362], [5.579, 8.855, 10.673], [1.017, 1.047, 6.252], [4.524, 1.865, 1.76]], "Si": [[1.98, 8.81, 9.213], [8.207, 1.516, 7.719], [0.003, 6.911, 10.088]], "Ta": [[0.733, 9.713, 1.393], [2.952, 10.402, 6.392], [10.332, 0.231, 5.733], [4.339, 1.952, 8.753], [6.51, 10.124, 9.542], [2.29, 6.631, 2.675], [6.049, 3.529, 5.772], [0.332, 8.364, 4.803], [0.947, 5.186, 6.583], [3.715, 0.55, 2.992], [1.605, 3.831, 9.974], [6.269, 9.179, 1.665], [0.097, 4.432, 3.654], [7.078, 0.67, 4.563], [3.649, 3.51, 2.211], [6.26, 8.359, 6.212], [6.163, 4.617, 9.03], [9.399, 7.357, 2.243], [6.073, 6.219, 3.279]]}}, "run_times": ["melt and quench on the learned potential PET-MAD-S 1.6 (with VASP's single points, to correct its pressure), 6 runs (99 to 102 atoms): 6,257 to 7,816 s each on 4 vCPUs (AMD EPYC).", "r²SCAN+rVV10 relaxation in VASP, 6 runs (99 to 102 atoms): 350 to 1,030 s each on 16 vCPUs (AMD EPYC, Intel Xeon).", "r²SCAN response to a field in VASP, 4 runs (99 to 102 atoms): 1,308 to 3,914 s each on 16 vCPUs (AMD EPYC, Intel Xeon).", "r²SCAN+rVV10 force constants in VASP, 4 runs (99 to 102 atoms): 405 to 720 s each on 16 vCPUs (AMD EPYC, Intel Xeon).", "r²SCAN+rVV10 elastic constants in VASP, 5 runs (99 to 102 atoms): 676 to 1,273 s each on 16 vCPUs (AMD EPYC, Intel Xeon).", "HSE06 levels in VASP, 4 runs (99 to 102 atoms): 160 to 325 s each on 16 vCPUs (AMD EPYC, Intel Xeon).", "r²SCAN optical spectrum in VASP, 4 runs (99 to 102 atoms): 603 to 705 s each on 16 vCPUs (AMD EPYC).", "r²SCAN+rVV10 elastic constants in VASP, with no result: 643 s on 16 vCPUs (Intel Xeon)."]}